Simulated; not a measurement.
{"formula": "Sc3RuIn3Si2", "space_group": "P-62m", "property": "electric field gradients and quadrupole couplings", "method": {"name": "r²SCAN", "program": "dft", "known_error": "In our tests on 74 crystals, 83 quadrupole couplings of various elements lay typically 10% from the measured ones, and within 25% four times in five, though small ones can be far off."}, "notes": ["The gradients are for atoms at rest. Vzz is the tensor's principal value of largest size. A coupling is the size of eQVzz/h, for the isotope's tabulated quadrupole moment Q (Stone, IAEA, INDC(NDS)-0833, 2021).", "Spin–orbit coupling is left out, which can move the gradients at and beside In. In our tests it moved some heavy elements' by next to nothing, and Bi's in Bi₂Se₃ by over half."], "caution": "Some of these results are doubtful; see the notes after them.", "values": {"sites": {"Sc": {"Vzz_1e21_V_per_m2": -1.92, "asymmetry": 0.58, "isotope": "45Sc", "quadrupole_coupling_size_MHz": 10.2, "highest_NQR_line_MHz": 2.11}, "Ru": {"Vzz_1e21_V_per_m2": 4.56, "asymmetry": 0.0, "isotope": "101Ru", "quadrupole_coupling_size_MHz": 50.7, "highest_NQR_line_MHz": 15.2}, "In": {"Vzz_1e21_V_per_m2": -14.1, "asymmetry": 0.45, "Vzz_axis": "along c", "isotope": "115In", "quadrupole_coupling_size_MHz": 264, "highest_NQR_line_MHz": 43.2}, "Si": {"Vzz_1e21_V_per_m2": -2.02, "asymmetry": 0.0}}}, "structure": {"cell": {"a": 7.016, "c": 4.126}, "sites": [["Sc", "3f", 0.4055, 0, 0], ["Ru", "1a", 0, 0, 0], ["In", "3g", 0.7475, 0, 0.5], ["Si", "2d", "1/3", "2/3", 0.5]], "relaxed_in": "r²SCAN", "starting_structure": "a guess, made by putting other elements into a known structure and scaling its cell"}, "ground_state": {"method": "r²SCAN", "program": "dft", "energy_above_hull_meV_per_atom": 153, "magnetic_order": "none"}, "notes_on_the_results": {"notes": ["By Löwdin's projections, In's p orbital along the axis of Vzz holds 0.96 electrons, and the two across it 0.69 each on average. These counts move charge from anions to cations, so they compare only between sites with like neighbours, and to about 0.03 electron. In our tests such counts followed large changes of a gradient, but not always those of about 10%.", "At Sc, Ru and Si, a coarser mesh of k-points may change the gradient by up to a quarter, or by 0.04 × 10²¹ V/m² where it is small."]}, "run_times": {"this_property": ["r²SCAN single point with electric field gradients (9 atoms, 2,880 k-points): 18 s on 16 vCPUs (AMD EPYC).", "r²SCAN single point with electric field gradients (9 atoms, 1,296 k-points): 20 s on 4 vCPUs (AMD EPYC).", "r²SCAN single point (9 atoms, 588 k-points): 25 s on 4 vCPUs (AMD EPYC).", "Together these used 7.8 vCPU-minutes."]}}